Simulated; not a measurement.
{"series": "Ions by the loss of Cl from MCl3(CO), in the gas", "what_changes": "the central atom, M", "about": "These values are gathered from the members' own records, and the series may have further members that aren't given here. A pair of members is compared in the methods that have both. The methods disagree on it if two put it in opposite orders, each by more than any stated margin, and it's otherwise too close to tell if one is within that margin. Signs are counted likewise. A percentage is null where the mean size is within the margin. Agreement between methods doesn't show that they're right.", "quantities": [{"quantity": "the threshold at 0 K of dissociative attachment, with the electron on what is lost, in eV", "methods_and_checks": ["A threshold is the least energy that an electron has to bring for the parts at rest, with no barrier or resonance calculated, and a negative one means that the step gives out energy. Single points in PySCF, in a triple-zeta basis with diffuse functions (quadruple zeta for CCSD(T)), on ωB97X-D3(BJ) structures, with a shared spin–orbit shift and, unless the value is vertical, zero-point energy. A member may never have been made. Each ion has the lowest form that any start reached. Other isomers weren't searched for, and may lie lower. Thresholds of attachment aren't checked against measurements."], "members": [{"member": "e⁻ + ScCl3(CO) → ScCl2(CO) + Cl⁻", "note": "ωB97M-V is 0.37 eV from CCSD(T) for this value, so the main value is unsure.", "ωB97M-V": 1.19, "PBE0-D3(BJ)": 1.09, "r²SCAN-D4": 1.07, "B2GP-PLYP-D3(BJ)": 1.42, "CCSD(T)": 1.57}, {"member": "e⁻ + YCl3(CO) → YCl2(CO) + Cl⁻", "ωB97M-V": 1.55, "PBE0-D3(BJ)": 1.33, "r²SCAN-D4": 1.28, "B2GP-PLYP-D3(BJ)": 1.64, "CCSD(T)": 1.71}, {"member": "e⁻ + LaCl3(CO) → LaCl2(CO) + Cl⁻", "ωB97M-V": 1.41, "PBE0-D3(BJ)": 1.19, "r²SCAN-D4": 1.12, "B2GP-PLYP-D3(BJ)": 1.49, "CCSD(T)": 1.5}, {"member": "e⁻ + AlCl3(CO) → AlCl2(CO) + Cl⁻", "ωB97M-V": 1.52, "PBE0-D3(BJ)": 1.31, "r²SCAN-D4": 1.24, "B2GP-PLYP-D3(BJ)": 1.53, "CCSD(T)": 1.64}, {"member": "e⁻ + GaCl3(CO) → GaCl2(CO) + Cl⁻", "ωB97M-V": 0.66, "PBE0-D3(BJ)": 0.69, "r²SCAN-D4": 0.67, "B2GP-PLYP-D3(BJ)": 0.75, "CCSD(T)": 0.8}, {"member": "e⁻ + InCl3(CO) → InCl2(CO) + Cl⁻", "ωB97M-V": 0.26, "PBE0-D3(BJ)": 0.23, "r²SCAN-D4": 0.2, "B2GP-PLYP-D3(BJ)": 0.26, "CCSD(T)": 0.32}], "agreement": {"margin": 0.05, "all methods": {"on_each_member's_sign": {"agree": 6, "disagree": 0}, "on_each_pair's_order": {"agree": 12, "disagree": 1, "too_close_to_tell": 2}}, "PBE0-D3(BJ) against ωB97M-V": {"on_each_member's_sign": {"agree": 6, "disagree": 0}, "on_each_pair's_order": {"agree": 14, "disagree": 0, "too_close_to_tell": 1}, "mean_difference": -0.125, "mean_absolute_difference_as_percent_of_the_mean_size": 12.3, "mean_absolute_difference_in_changes_between_members_as_percent_of_their_mean_size": 20.9}, "r²SCAN-D4 against ωB97M-V": {"on_each_member's_sign": {"agree": 6, "disagree": 0}, "on_each_pair's_order": {"agree": 13, "disagree": 0, "too_close_to_tell": 2}, "mean_difference": -0.168, "mean_absolute_difference_as_percent_of_the_mean_size": 15.6, "mean_absolute_difference_in_changes_between_members_as_percent_of_their_mean_size": 25.0}, "B2GP-PLYP-D3(BJ) against ωB97M-V": {"on_each_member's_sign": {"agree": 6, "disagree": 0}, "on_each_pair's_order": {"agree": 13, "disagree": 0, "too_close_to_tell": 2}, "mean_difference": 0.0833, "mean_absolute_difference_as_percent_of_the_mean_size": 7.6, "mean_absolute_difference_in_changes_between_members_as_percent_of_their_mean_size": 15.1}, "CCSD(T) against ωB97M-V": {"on_each_member's_sign": {"agree": 6, "disagree": 0}, "on_each_pair's_order": {"agree": 13, "disagree": 1, "too_close_to_tell": 1}, "mean_difference": 0.158, "mean_absolute_difference_as_percent_of_the_mean_size": 14.4, "mean_absolute_difference_in_changes_between_members_as_percent_of_their_mean_size": 19.8}}}, {"quantity": "the threshold at 0 K of dissociative ionisation, in eV", "methods_and_checks": ["A threshold is the least energy that an electron has to bring for the parts at rest, with no barrier or resonance calculated, and a negative one means that the step gives out energy. Single points in PySCF, in a triple-zeta basis with diffuse functions (quadruple zeta for CCSD(T)), on ωB97X-D3(BJ) structures, with a shared spin–orbit shift and, unless the value is vertical, zero-point energy. A member may never have been made. Each ion has the lowest form that any start reached. Other isomers weren't searched for, and may lie lower. The check that follows covers only the members that are marked as within it. On 16 measured thresholds of dissociative ionisation (of halomethanes, three hydrides and three carbonyls), ωB97M-V is off by a mean of 0.25 eV (2.1%), which passes the limit of 3% that was set beforehand, as do its trends."], "members": [{"member": "e⁻ + ScCl3(CO) → ScCl2(CO)⁺ + Cl + 2 e⁻", "ωB97M-V": 11.91, "PBE0-D3(BJ)": 11.85, "r²SCAN-D4": 11.88, "B2GP-PLYP-D3(BJ)": 11.94, "CCSD(T)": 11.99}, {"member": "e⁻ + YCl3(CO) → YCl2(CO)⁺ + Cl + 2 e⁻", "ωB97M-V": 11.62, "PBE0-D3(BJ)": 11.53, "r²SCAN-D4": 11.56, "B2GP-PLYP-D3(BJ)": 11.61, "CCSD(T)": 11.64}, {"member": "e⁻ + LaCl3(CO) → LaCl2(CO)⁺ + Cl + 2 e⁻", "ωB97M-V": 11.19, "PBE0-D3(BJ)": 11.11, "r²SCAN-D4": 11.15, "B2GP-PLYP-D3(BJ)": 11.15, "CCSD(T)": 11.15}, {"member": "e⁻ + AlCl3(CO) → AlCl2(CO)⁺ + Cl + 2 e⁻", "ωB97M-V": 12.09, "PBE0-D3(BJ)": 12.08, "r²SCAN-D4": 12.13, "B2GP-PLYP-D3(BJ)": 12.02, "CCSD(T)": 12.09}, {"member": "e⁻ + GaCl3(CO) → GaCl2(CO)⁺ + Cl + 2 e⁻", "ωB97M-V": 11.74, "PBE0-D3(BJ)": 11.7, "r²SCAN-D4": 11.78, "B2GP-PLYP-D3(BJ)": 11.69, "CCSD(T)": 11.74}, {"member": "e⁻ + InCl3(CO) → InCl2(CO)⁺ + Cl + 2 e⁻", "ωB97M-V": 11.46, "PBE0-D3(BJ)": 11.38, "r²SCAN-D4": 11.47, "B2GP-PLYP-D3(BJ)": 11.4, "CCSD(T)": 11.46}], "agreement": {"margin": 0.05, "all methods": {"on_each_member's_sign": {"agree": 6, "disagree": 0}, "on_each_pair's_order": {"agree": 15, "disagree": 0}}, "PBE0-D3(BJ) against ωB97M-V": {"on_each_member's_sign": {"agree": 6, "disagree": 0}, "on_each_pair's_order": {"agree": 15, "disagree": 0}, "mean_difference": -0.06, "mean_absolute_difference_as_percent_of_the_mean_size": 0.5, "mean_absolute_difference_in_changes_between_members_as_percent_of_their_mean_size": 9.0}, "r²SCAN-D4 against ωB97M-V": {"on_each_member's_sign": {"agree": 6, "disagree": 0}, "on_each_pair's_order": {"agree": 15, "disagree": 0}, "mean_difference": -0.00667, "mean_absolute_difference_as_percent_of_the_mean_size": 0.3, "mean_absolute_difference_in_changes_between_members_as_percent_of_their_mean_size": 13.1}, "B2GP-PLYP-D3(BJ) against ωB97M-V": {"on_each_member's_sign": {"agree": 6, "disagree": 0}, "on_each_pair's_order": {"agree": 15, "disagree": 0}, "mean_difference": -0.0333, "mean_absolute_difference_as_percent_of_the_mean_size": 0.4, "mean_absolute_difference_in_changes_between_members_as_percent_of_their_mean_size": 11.1}, "CCSD(T) against ωB97M-V": {"on_each_member's_sign": {"agree": 6, "disagree": 0}, "on_each_pair's_order": {"agree": 15, "disagree": 0}, "mean_difference": 0.01, "mean_absolute_difference_as_percent_of_the_mean_size": 0.2, "mean_absolute_difference_in_changes_between_members_as_percent_of_their_mean_size": 11.1}}}, {"quantity": "the threshold at 0 K of dissociative attachment, with the electron on what remains, in eV", "methods_and_checks": ["A threshold is the least energy that an electron has to bring for the parts at rest, with no barrier or resonance calculated, and a negative one means that the step gives out energy. Single points in PySCF, in a triple-zeta basis with diffuse functions (quadruple zeta for CCSD(T)), on ωB97X-D3(BJ) structures, with a shared spin–orbit shift and, unless the value is vertical, zero-point energy. A member may never have been made. Each ion has the lowest form that any start reached. Other isomers weren't searched for, and may lie lower. Thresholds of attachment aren't checked against measurements."], "members": [{"member": "e⁻ + ScCl3(CO) → ScCl2(CO)⁻ + Cl", "note": "The singlet of ScCl2(CO)⁻ lies too close to its triplet to be sure of its spin.", "ωB97M-V": 3.44, "PBE0-D3(BJ)": 3.13, "r²SCAN-D4": 3.11, "B2GP-PLYP-D3(BJ)": 3.61, "CCSD(T)": 3.71}, {"member": "e⁻ + YCl3(CO) → YCl2(CO)⁻ + Cl", "ωB97M-V": 3.93, "PBE0-D3(BJ)": 3.56, "r²SCAN-D4": 3.52, "B2GP-PLYP-D3(BJ)": 3.9, "CCSD(T)": 3.89}, {"member": "e⁻ + LaCl3(CO) → LaCl2(CO)⁻ + Cl", "ωB97M-V": 3.86, "PBE0-D3(BJ)": 3.46, "r²SCAN-D4": 3.41, "B2GP-PLYP-D3(BJ)": 3.78, "CCSD(T)": 3.73}, {"member": "e⁻ + AlCl3(CO) → AlCl2(CO)⁻ (as loosely held pieces) + Cl", "note": "AlCl2(CO)⁻ has 1 stretched or broken Al–C bond (4.42 Å). Without the long bond, its pieces are AlCl2 (Hirshfeld charge -0.93) and CO (Hirshfeld charge -0.07). So this value isn't comparable with an intact ion's.", "ωB97M-V": 2.94, "PBE0-D3(BJ)": 3.03, "r²SCAN-D4": 3.24, "B2GP-PLYP-D3(BJ)": 3.05, "CCSD(T)": 2.99}, {"member": "e⁻ + GaCl3(CO) → GaCl2(CO)⁻ (as loosely held pieces) + Cl", "note": "GaCl2(CO)⁻ has 1 stretched or broken Ga–C bond (3.48 Å). Without the long bond, its pieces are GaCl2 (Hirshfeld charge -0.94) and CO (Hirshfeld charge -0.06). So this value isn't comparable with an intact ion's.", "ωB97M-V": 1.17, "PBE0-D3(BJ)": 1.3, "r²SCAN-D4": 1.37, "B2GP-PLYP-D3(BJ)": 1.3, "CCSD(T)": 1.26}, {"member": "e⁻ + InCl3(CO) → InCl2(CO)⁻ + Cl", "ωB97M-V": 0.61, "PBE0-D3(BJ)": 0.61, "r²SCAN-D4": 0.65, "B2GP-PLYP-D3(BJ)": 0.51, "CCSD(T)": 0.57}], "agreement": {"margin": 0.05, "all methods": {"on_each_member's_sign": {"agree": 6, "disagree": 0}, "on_each_pair's_order": {"agree": 13, "disagree": 1, "too_close_to_tell": 1}}, "PBE0-D3(BJ) against ωB97M-V": {"on_each_member's_sign": {"agree": 6, "disagree": 0}, "on_each_pair's_order": {"agree": 15, "disagree": 0}, "mean_difference": -0.143, "mean_absolute_difference_as_percent_of_the_mean_size": 8.2, "mean_absolute_difference_in_changes_between_members_as_percent_of_their_mean_size": 17.2}, "r²SCAN-D4 against ωB97M-V": {"on_each_member's_sign": {"agree": 6, "disagree": 0}, "on_each_pair's_order": {"agree": 14, "disagree": 1}, "mean_difference": -0.108, "mean_absolute_difference_as_percent_of_the_mean_size": 10.8, "mean_absolute_difference_in_changes_between_members_as_percent_of_their_mean_size": 23.6}, "B2GP-PLYP-D3(BJ) against ωB97M-V": {"on_each_member's_sign": {"agree": 6, "disagree": 0}, "on_each_pair's_order": {"agree": 15, "disagree": 0}, "mean_difference": 0.0333, "mean_absolute_difference_as_percent_of_the_mean_size": 3.9, "mean_absolute_difference_in_changes_between_members_as_percent_of_their_mean_size": 8.4}, "CCSD(T) against ωB97M-V": {"on_each_member's_sign": {"agree": 6, "disagree": 0}, "on_each_pair's_order": {"agree": 14, "disagree": 0, "too_close_to_tell": 1}, "mean_difference": 0.0333, "mean_absolute_difference_as_percent_of_the_mean_size": 3.9, "mean_absolute_difference_in_changes_between_members_as_percent_of_their_mean_size": 9.9}}}]}